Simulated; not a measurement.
{"film": "amorphous GeSe₂", "guest": "Pd", "method": "Plane-wave PAW DFT in our DFT code, at Γ, in fixed periodic cells with one added atom of the guest. Many starts were proposed by a learned potential, and r²SCAN found every structure here, with a cutoff of 330 eV, coarse grids and a held total spin. Energies are single points at those structures, with a free spin and the program's search for lower electronic states, in r²SCAN, r²SCAN+rVV10 and PBEsol at 570 eV, and in HSE06 and DD-PBE0 at 510 eV. (The cutoffs are smooth, and the program's warnings quote their upper ends, 10% higher.) Another method may prefer another site, spin or path than r²SCAN's. DD-PBE0 is PBE0 with 1/ε∞ of exact exchange, here 0.18. A full shell with a wide gap was tested for a magnetic state only in r²SCAN. There is no spin–orbit coupling, and no thermal or zero-point term. A cell's highest filled and lowest empty Kohn–Sham levels are given where they lie at the guest, shifted for its images, which can put them outside the gap.", "cells": "The film is modelled by 6 periodic cells, with no surface, which were chosen from 10 for a low energy and a wide gap. First a learned NEP potential quenched them from the melt at a median rate of about 0.5 K/ps under 0.3 GPa, and the learned PET-MAD-S 1.6 annealed those. r²SCAN, in an earlier build of our DFT code, then aged each by keeping whichever of over 100 local disturbances lowered it, and r²SCAN+rVV10 relaxed it to zero stress. This record uses 3 of them. ", "check_against_measurements": "We found no measured energy of solution or charge level to check these against. In As₂Se₃, cells with Cu, Ag or Au are stablest at −1 at mid-gap, while tracers of all three drift as about +1 in the real glass. In HSE06, +1 lies under 0.1 eV higher (4% of the gap or less). The guest's Bader charge is nearly the same at both, so the glass holds the two further electrons. Ten ions' bonds in silica, two silicate glasses and As₂Se₃ were a mean of 3.7% from those in X-ray absorption, and mostly too long, which missed our mark of 3%. The measured ions have compensating charges nearby, which these lack, and six are in a glass of another composition.", "known_errors": "Cells scatter by a median 0.14 eV, and in 10 trials another seed's first search moved the stablest energy by a mean of 0.15 eV (each about 6% of a typical one), and at worst by 0.65 eV. In cells four times as large, 9 energies at charge +1 moved by a mean of 0.02 eV (about 1%), 16 at +2 by 0.10 eV (2%), and 10 at higher charges by 0.25 eV (5%), and at worst by 0.53 eV. About a tenth of charged sites have a potential that is centred away from the guest, and can be further off. VASP's r²SCAN, at the same structures, differed from 21 energies of solution by a mean of 0.04 eV (1.5%). A search twice as hard found a site over 0.1 eV lower for 16 of 81 charges, and ended that much higher for 3. Real films have rarer and deeper sites, and other defects, than a few small cells do, and their density may differ.", "film_alone": {"atoms_in_a_cell": {"Ge": 34, "Se": 68}, "density_g_per_cm3": 4.15, "r²SCAN_permittivity_at_Γ_as_a_median_of_three_cells": {"static": 7.86, "optical": 5.7}, "flaws_summed_over_these_cells": {"Ge with 2 bonds": 5, "Ge with 3 bonds": 3, "Se with 3 bonds": 4, "Se with 1 bonds": 1}}, "definitions": "An energy of solution is that of moving one atom from its own crystal (fcc Pd, relaxed in each semilocal method on a dense mesh), or from the vacuum, to the lowest site found in a cell. Any electrons go to or from the middle of that method's gap. A real contact sets another Fermi level, and each eV higher adds the charge × 1 eV, so a negative energy needn't mean that the metal dissolves. A charge is the whole cell's, and needn't be the guest's oxidation state. Its images are corrected by Kumagai and Oba's scheme. Charges from −1 to +2 were tried. A learned potential relaxed over 100 starts in a cell, in its voids and its bonds, and at each charge r²SCAN relaxed the lowest few and some others. In cell 3 r²SCAN also started from low sites found there for V. The guest replaces no atom, so a slow reaction with the film could end lower. A charge has values only if r²SCAN leaves no loose electron, hole or spin in the film in at least half of the cells, though the film's own bonds may take up or give a pair of electrons. A level under 0 or over the gap lies in a band. Two of the film's atoms count as bonded up to 0.33 Å over their covalent radii's sum, unless both are Si, Ge, B or P and they share two or more N, O or C neighbours. A bond is listed as broken or made only if their distance also changes by over 0.5 Å, and a metal's contacts with metals, Si or Ge aren't listed.", "stablest_charge_at_mid-gap": {"r²SCAN": "0", "r²SCAN+rVV10": "0", "PBEsol": "0", "HSE06": "0", "DD-PBE0": "0"}, "its_mean_energy_of_solution_eV": {"from_its_crystal": {"r²SCAN": -0.43, "r²SCAN+rVV10": -0.44, "PBEsol": -0.6}, "from_the_free_atom": {"r²SCAN": -4.52, "r²SCAN+rVV10": -4.88, "PBEsol": -5.04, "HSE06": -3.64, "DD-PBE0": -3.75}}, "references'_moments_μB": {"an_atom_of_its_crystal": {"r²SCAN": 0.4, "r²SCAN+rVV10": 0.4, "PBEsol": 0.2}}, "methods_agree_on": {"the_stablest_charge": true, "the_sign_from_its_crystal": true, "the_sign_from_the_free_atom": true}, "by_charge": {"−1": {"mean_from_its_crystal_eV": {"r²SCAN": -0.13, "r²SCAN+rVV10": -0.13, "PBEsol": -0.21}, "mean_from_the_free_atom_eV": {"r²SCAN": -4.22, "r²SCAN+rVV10": -4.57, "PBEsol": -4.65, "HSE06": -3.29, "DD-PBE0": -3.4}, "r²SCAN_lowest_sites": {"cell 1": {"from_its_crystal_eV": -0.45, "the_same_in_VASP_6.6.1_eV": -0.47, "charge_correction_in_that_eV": 0.16, "film's_bonds_changed": {"broken": {"Ge–Se": 1}}, "neighbours_Å": "Ge 2.42, Se 2.48, Se 2.50, Ge 2.52, Se 2.78", "guest's_Bader_charge_e": -0.07, "cell's_moment_μB": 1.0, "guest's_Hirshfeld_moment_μB": 0.28, "highest_filled_level": {"share_on_the_guest": 0.21}, "atoms_within_3.6_Å_of_the_guest_xyz": "Ge -2.38 -0.39 -0.11; Se 0.26 -2.46 0.27; Se -0.04 2.46 -0.45; Ge -0.60 0.16 2.44; Se 1.33 -0.14 -2.44; Se -2.19 -1.53 -2.30; Ge -0.91 0.53 -3.38; Se 1.78 1.12 2.86"}, "cell 2": {"from_its_crystal_eV": 0.1, "charge_correction_in_that_eV": 0.16, "film's_bonds_changed": {"broken": {"Ge–Se": 1}}, "neighbours_Å": "Ge 2.41, Se 2.48, Se 2.52, Se 2.65", "guest's_Bader_charge_e": 0.02, "cell's_moment_μB": 1.0, "guest's_Hirshfeld_moment_μB": 0.35, "highest_filled_level": {"share_on_the_guest": 0.26}, "lowest_empty_level": {"share_on_the_guest": 0.28}, "atoms_within_3.6_Å_of_the_guest_xyz": "Ge -0.43 -0.92 -2.18; Se -2.16 -1.07 0.61; Se 2.42 -0.58 -0.41; Se -0.13 2.30 1.31; Ge 2.48 0.75 -2.42"}, "cell 3": {"from_its_crystal_eV": -0.03, "charge_correction_in_that_eV": 0.18, "film's_bonds_changed": {"broken": {"Ge–Se": 2, "Se–Se": 1}, "made": {"Ge–Se": 1}}, "neighbours_Å": "Ge 2.37, Se 2.46, Se 2.48, Se 2.49", "guest's_Bader_charge_e": 0.07, "cell's_moment_μB": 1.0, "guest's_Hirshfeld_moment_μB": 0.08, "highest_filled_level": {"share_on_the_guest": 0.11}, "atoms_within_3.6_Å_of_the_guest_xyz": "Ge -0.24 0.82 2.21; Se 2.35 0.67 0.32; Se -2.46 -0.28 -0.20; Se 0.24 -0.54 -2.42; Ge 1.85 2.95 0.66"}}}, "0": {"mean_from_its_crystal_eV": {"r²SCAN": -0.43, "r²SCAN+rVV10": -0.44, "PBEsol": -0.6}, "mean_from_the_free_atom_eV": {"r²SCAN": -4.52, "r²SCAN+rVV10": -4.88, "PBEsol": -5.04, "HSE06": -3.64, "DD-PBE0": -3.75}, "r²SCAN_lowest_sites": {"cell 1": {"from_its_crystal_eV": -0.8, "the_same_in_VASP_6.6.1_eV": -0.81, "film's_bonds_changed": {"broken": {"Ge–Se": 1}}, "neighbours_Å": "Ge 2.39, Se 2.43, Se 2.46, Ge 2.58, Se 2.71", "guest's_Bader_charge_e": -0.05, "cell's_moment_μB": 0, "lowest_empty_level": {"share_on_the_guest": 0.21}, "atoms_within_3.6_Å_of_the_guest_xyz": "Ge -2.35 -0.39 -0.07; Se 0.22 -2.40 0.28; Se -0.08 2.43 -0.38; Ge -0.52 0.20 2.52; Se 1.38 -0.09 -2.33; Se -2.16 -1.49 -2.23; Ge -0.86 0.59 -3.30"}, "cell 2": {"from_its_crystal_eV": -0.29, "film's_bonds_changed": {"broken": {"Ge–Se": 1}}, "neighbours_Å": "Ge 2.35, Se 2.42, Se 2.49, Se 2.54", "guest's_Bader_charge_e": 0.06, "cell's_moment_μB": 0, "atoms_within_3.6_Å_of_the_guest_xyz": "Ge -0.08 0.83 -2.20; Se -1.60 1.71 0.61; Se 0.53 -1.34 2.03; Se 0.85 -1.48 -1.89; Se 2.89 1.34 -0.21; Ge 3.07 -0.76 -1.33"}, "cell 3": {"from_its_crystal_eV": -0.19, "film's_bonds_changed": {"broken": {"Se–Se": 1}}, "neighbours_Å": "Ge 2.42, Se 2.45, Se 2.50, Se 2.51", "guest's_Bader_charge_e": 0.09, "cell's_moment_μB": 0, "lowest_empty_level": {"share_on_the_guest": 0.21}, "atoms_within_3.6_Å_of_the_guest_xyz": "Ge 1.65 -0.35 1.73; Se -0.49 2.15 1.05; Se 0.44 -2.20 -1.12; Se -2.00 0.30 -1.49; Ge 1.64 2.74 0.40; Se 2.58 1.50 -1.42"}}}, "+1": {"mean_from_its_crystal_eV": {"r²SCAN": 0.05, "r²SCAN+rVV10": 0.04, "PBEsol": -0.19}, "mean_from_the_free_atom_eV": {"r²SCAN": -4.04, "r²SCAN+rVV10": -4.4, "PBEsol": -4.64, "HSE06": -3.18, "DD-PBE0": -3.29}, "r²SCAN_lowest_sites": {"cell 1": {"from_its_crystal_eV": -0.41, "the_same_in_VASP_6.6.1_eV": -0.41, "charge_correction_in_that_eV": 0.16, "film's_bonds_changed": {"broken": {"Ge–Se": 1}, "made": {"Ge–Se": 1}}, "neighbours_Å": "Se 2.41, Ge 2.42, Se 2.48, Ge 2.50, Se 2.60", "guest's_Bader_charge_e": -0.0, "cell's_moment_μB": 1.0, "guest's_Hirshfeld_moment_μB": 0.22, "atoms_within_3.6_Å_of_the_guest_xyz": "Se 0.10 -2.40 0.18; Ge -0.28 0.29 2.39; Se -0.13 2.47 -0.20; Ge -2.48 -0.31 -0.17; Se 1.13 0.04 -2.35; Ge -1.14 0.69 -3.32; Se -2.34 -1.43 -2.32"}, "cell 2": {"from_its_crystal_eV": 0.34, "charge_correction_in_that_eV": 0.15, "film's_bonds_changed": {"broken": {"Ge–Se": 1}}, "neighbours_Å": "Ge 2.35, Se 2.42, Se 2.49, Se 2.54, Se 3.16", "guest's_Bader_charge_e": 0.06, "cell's_moment_μB": 1.0, "guest's_Hirshfeld_moment_μB": 0.02, "atoms_within_3.6_Å_of_the_guest_xyz": "Ge -0.07 0.79 -2.21; Se -1.60 1.72 0.60; Se 0.57 -1.35 2.01; Se 0.83 -1.51 -1.88; Se 2.88 1.29 -0.18; Ge 3.06 -0.80 -1.32"}, "cell 3": {"from_its_crystal_eV": 0.22, "charge_correction_in_that_eV": 0.14, "film's_bonds_changed": {"broken": {"Se–Se": 1}}, "neighbours_Å": "Se 2.43, Se 2.45, Se 2.55, Se 2.59, Se 2.72", "guest's_Bader_charge_e": 0.31, "cell's_moment_μB": 1.0, "guest's_Hirshfeld_moment_μB": 0.34, "highest_filled_level": {"share_on_the_guest": 0.24}, "lowest_empty_level": {"share_on_the_guest": 0.3}, "atoms_within_3.6_Å_of_the_guest_xyz": "Se -1.46 0.90 1.72; Se -2.05 -0.09 -1.35; Se 1.22 -1.53 -1.63; Se 1.73 0.38 1.89; Se 1.15 2.14 -1.22; Ge -1.01 -1.75 -2.56; Ge 2.90 1.64 0.16; Se -0.59 -3.03 1.56"}}}, "+2": {"mean_from_its_crystal_eV": {"r²SCAN": 0.72, "r²SCAN+rVV10": 0.7, "PBEsol": 0.34}, "mean_from_the_free_atom_eV": {"r²SCAN": -3.37, "r²SCAN+rVV10": -3.74, "PBEsol": -4.11, "HSE06": -2.58, "DD-PBE0": -2.69}, "r²SCAN_lowest_sites": {"cell 1": {"from_its_crystal_eV": 0.35, "the_same_in_VASP_6.6.1_eV": 0.35, "charge_correction_in_that_eV": 0.62, "film's_bonds_changed": {"broken": {"Ge–Se": 1}, "made": {"Ge–Se": 1}}, "neighbours_Å": "Se 2.41, Ge 2.42, Ge 2.47, Se 2.49, Se 2.62", "guest's_Bader_charge_e": -0.02, "cell's_moment_μB": 0, "atoms_within_3.6_Å_of_the_guest_xyz": "Se 0.12 -2.40 0.13; Ge -0.37 0.31 2.37; Ge -2.44 -0.34 -0.24; Se -0.08 2.48 -0.23; Se 1.18 0.00 -2.34; Se -2.26 -1.45 -2.36"}, "cell 2": {"from_its_crystal_eV": 1.0, "charge_correction_in_that_eV": 0.61, "film's_bonds_changed": "none", "neighbours_Å": "Ge 2.39, Se 2.44, Se 2.48, Se 2.75", "guest's_Bader_charge_e": 0.06, "cell's_moment_μB": 0, "lowest_empty_level": {"share_on_the_guest": 0.26}, "atoms_within_3.6_Å_of_the_guest_xyz": "Ge -0.30 -1.02 -2.14; Se -2.26 -0.71 0.58; Se 2.40 -0.47 -0.38; Se -0.11 2.32 1.48; Ge 2.56 0.93 -2.33"}, "cell 3": {"from_its_crystal_eV": 0.82, "charge_correction_in_that_eV": 0.66, "film's_bonds_changed": {"broken": {"Ge–Se": 1}, "made": {"Se–Se": 1}}, "neighbours_Å": "Se 2.37, Ge 2.38, Se 2.53, Se 2.59, Se 3.12, Ge 3.17", "guest's_Bader_charge_e": 0.02, "cell's_moment_μB": 0, "atoms_within_3.6_Å_of_the_guest_xyz": "Se -1.12 -1.62 1.32; Ge -1.71 1.63 0.28; Se 1.12 1.75 -1.44; Se 1.99 -1.66 -0.01; Se -0.78 -1.33 -2.71; Ge -0.77 1.02 -2.90; Ge 2.93 0.19 -1.26; Se 1.19 0.75 3.01; Ge 2.22 -1.30 2.36"}}}}, "doubts": ["Some of these results are doubtful; see the notes after them."], "notes_on_the_results": {"doubts": ["At charge −1 in cell 1, the guest binds to or undoes a flaw of the cell's own (Ge with 2 bonds), which may hold some of the charge, and may be rarer in a real film.", "At charge −1 in cell 2, the guest binds to or undoes a flaw of the cell's own (Ge with 3 bonds, Se with 3 bonds), which may hold some of the charge, and may be rarer in a real film.", "At charge −1 in cell 3, the guest binds to or undoes a flaw of the cell's own (Se with 3 bonds), which may hold some of the charge, and may be rarer in a real film.", "At charge 0 in cell 1, the guest binds to or undoes a flaw of the cell's own (Ge with 2 bonds), which may hold some of the charge, and may be rarer in a real film.", "At charge 0 in cell 2, the guest binds to or undoes a flaw of the cell's own (Ge with 3 bonds, Se with 3 bonds), which may hold some of the charge, and may be rarer in a real film.", "At charge 0 in cell 3, the guest binds to or undoes a flaw of the cell's own (Ge with 3 bonds), which may hold some of the charge, and may be rarer in a real film.", "At charge +1 in cell 1, the guest binds to or undoes a flaw of the cell's own (Ge with 2 bonds, Se with 3 bonds), which may hold some of the charge, and may be rarer in a real film.", "At charge +1 in cell 2, in r²SCAN, r²SCAN+rVV10, PBEsol, HSE06 and DD-PBE0, a hole lies in the film, or in a new bond between its anions.", "At charge +1 in cell 2, the guest binds to or undoes a flaw of the cell's own (Ge with 3 bonds, Se with 3 bonds), which may hold some of the charge, and may be rarer in a real film.", "At charge +1 in cell 3, the guest binds to or undoes a flaw of the cell's own (Se with 1 bonds), which may hold some of the charge, and may be rarer in a real film.", "At charge +2 in cell 1, the guest binds to or undoes a flaw of the cell's own (Ge with 2 bonds, Se with 3 bonds), which may hold some of the charge, and may be rarer in a real film.", "At charge +2 in cell 2, the guest binds to or undoes a flaw of the cell's own (Ge with 3 bonds), which may hold some of the charge, and may be rarer in a real film.", "At charge +2 in cell 3, the guest binds to or undoes a flaw of the cell's own (Se with 1 bonds), which may hold some of the charge, and may be rarer in a real film."]}, "run_times": ["relaxations with a learned potential, and not DFT, 24 runs (103 atoms): 3 to 18 s each on one shared H100.", "relaxations at each charge, in r²SCAN at the searches' cutoff, in our DFT code, 3 runs (103 atoms): 185 to 217 s each on one H100.", "single points in r²SCAN, then r²SCAN+rVV10, then PBEsol, with the search for lower states, in our DFT code, 15 runs (102 to 103 atoms): 239 to 1,164 s each on 8 vCPUs (AMD EPYC, AMD EPYC 9755).", "single points in HSE06, then DD-PBE0, with the search for lower states, in our DFT code, 3 runs (102 atoms): 45 to 49 s each on one H200.", "relaxations of the film with the guest taken out, in r²SCAN at the searches' cutoff, in our DFT code, 3 runs (102 atoms): 1,238 to 1,575 s each on 4 vCPUs (AMD EPYC 9755).", "single points in r²SCAN, with the search for lower states, in our DFT code, 2 runs (102 atoms): 262 to 679 s each on 8 vCPUs (AMD EPYC 9755).", "single points in HSE06, then DD-PBE0, with the search for lower states, in our DFT code, 12 runs (103 atoms): 49 to 71 s each on one H100.", "relaxations at each charge, in r²SCAN at the searches' cutoff, in our DFT code, 5 runs (103 atoms): 364 to 2,111 s each on 4 vCPUs (AMD EPYC 9755).", "the free atom in r²SCAN, in our DFT code (1 atoms): 465 s on 8 vCPUs (AMD EPYC).", "the free atom in r²SCAN+rVV10, in our DFT code (1 atoms): 400 s on 8 vCPUs (AMD EPYC).", "the free atom in PBEsol, in our DFT code (1 atoms): 123 s on 8 vCPUs (AMD EPYC).", "the free atom in HSE06, in our DFT code (1 atoms): 120 s on 8 vCPUs (AMD EPYC).", "the free atom in DD-PBE0, in our DFT code (1 atoms): 105 s on 8 vCPUs (AMD EPYC 9755).", "the guest's own crystal, relaxed in r²SCAN, in our DFT code (1 atoms): 10 s on 8 vCPUs (AMD EPYC).", "the guest's own crystal, relaxed in r²SCAN+rVV10, in our DFT code (1 atoms): 13 s on 8 vCPUs (AMD EPYC).", "the guest's own crystal, relaxed in PBEsol, in our DFT code (1 atoms): 11 s on 8 vCPUs (AMD EPYC)."]}